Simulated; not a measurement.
{"formula": "RaCa2MgSi2O8", "space_group": "P-3", "property": "refractive index and optical absorption", "method": {"name": "r²SCAN by independent particles, moved to HSE06's gap, without excitons, local fields, phonons or spin–orbit coupling", "program": "dft", "known_error": "In our tests on 54 crystals with direct gaps over 1.2 eV, it missed the refractive index measured below the gap by 3% on average, while Abbe numbers were about a quarter too high, and absorption near the edge was often only half the measured."}, "notes": ["The onsets share the error of HSE06's gap. In our tests on 19 crystals other than halides to which it gave over 6 eV, HSE06 missed the measured gap, mostly an edge of absorption, by 0.65 eV on average, and was usually too narrow.", "The remaining notes are on the crystal's structure and ground state.", "Rough estimates, from structures that learned potentials relaxed, put some other structures of this formula higher, and DFT didn't calculate them.", "Nearly all the compounds of Ra from which the hull is built are copies of like elements' compounds, so a missing competing phase is likelier than usual.", "The gap in r²SCAN is typically 20 to 30% too narrow, by our tests."], "caution": "Some of these results are doubtful; see the notes after them.", "values": {"refractive_index_at_long_wavelengths": 1.75, "electronic_permittivity": 3.07, "refractive_index_at_589_nm": 1.77, "refractive_index_at_589_nm_by_polarisation": {"across c": 1.76, "along c": 1.79}, "birefringence_at_long_wavelengths": 0.026, "birefringence_at_589_nm": 0.027, "abbe_number": 62, "onset_of_direct_absorption_at_1_per_μm_eV": 6.88, "onset_above_band_gap_eV": 0.21, "onset_of_direct_absorption_at_10_per_μm_eV": 7.66, "direct_absorption_at_589_nm_per_μm": 0, "efficiency_of_an_ideal_solar_cell_0.5_μm_thick_by_direct_absorption_percent": 0.0}, "structure": {"cell": {"a": 5.46, "c": 6.856}, "sites": [["Ra", "1a", 0, 0, 0], ["Ca", "2d", "1/3", "2/3", 0.3391], ["Mg", "1b", 0, 0, 0.5], ["Si", "2d", "1/3", "2/3", 0.7684], ["O", "2d", "1/3", "2/3", 1.0029], ["O", "6g", 0.1134, 0.3573, 0.6713]], "relaxed_in": "r²SCAN", "starting_structure": "a guess, made by putting other elements into another crystal's structure, with its cell estimated from like compounds, by learned potentials and a fit to DFT's volumes"}, "ground_state": {"method": "r²SCAN", "program": "dft", "energy_above_hull_meV_per_atom": 0, "magnetic_order": "none"}, "notes_on_the_results": {"notes": ["Every transition is moved up by 0.91 eV, which makes the least direct gap 6.81 eV, as in HSE06. The band gap in HSE06 is 6.67 eV, and without phonons nothing is absorbed between the two.", "The transition across r²SCAN's least direct gap, at Γ, is allowed: its Kane energy 2|p|²/m is 2.65 eV, as a mean over polarisations (4.0 across c and 0.00 along c). That is summed over the 2 transitions within about 0.03 eV of the lowest.", "Some polarisation reaches 1 per μm at 6.84 eV, and at 7.55 eV all of them do, a spread of 0.70 eV. By axis, it is first reached at 6.84 eV across c and 7.55 eV along c.", "Up to 14 eV, the mean ε₂, smoothed by 0.1 eV, has a peak of 4.8 at 9.5 eV.", "Spin–orbit coupling, which is left out, narrows the least direct gap by 0.06 eV, and may move the onsets by as much."]}, "run_times": {"this_property": ["HSE06 single point with band energies (14 atoms, 36 k-points, bands at 3 k-points): 28 s on 16 vCPUs (Intel Xeon).", "r²SCAN single point with independent-particle optics, 2 runs (14 atoms, 100 k-points): 28 s (1 k-point for the optics, 43 empty bands) and 10 min (58 empty bands, k·p interpolation between the k-points) on 4 vCPUs (Intel Xeon).", "Together these used 51 vCPU-minutes."]}}